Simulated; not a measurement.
{"material": "amorphous SiO₂/largely crystalline HfO₂ with an oxide layer of 75% Nb and 25% Li", "family": "dipole layers between amorphous silica and largely crystalline hafnia", "design": {"dopant": "Li", "codopant": "Nb", "share": 75}, "added_cations_1e14_per_cm2": {"Li": 1.81, "Nb": 5.44}, "method": "Learned potentials made this structure. NEP89 quenched the two films, and PET-MAD relaxed them, and then, with every mass set to 25 u, melted the middle of the stack at 5000 K, held it at 3200 K for 4.5 ps, cooled it to 1400 K in 9 ps and then to 100 K, and relaxed it. r²SCAN at 500 eV (PAW, Γ point, dipole correction) then relaxed it for up to 12 steps, towards 0.12 eV/Å. Atoms tagged 0 stayed where the potentials put them, and those tagged 2 moved as one body. The undoped stacks' and crystalline oxides' values were calculated beforehand in the DFT code, with the same PAW files. A threshold shift is the vacuum step of a blank, which is the same stack with a layer of HfO₂, less this stack's.", "check_against_measurements": "This method missed its check: for six elements, differences between mean shifts were 0.32 V off, where 0.25 was allowed and predicting no change gives 0.44. That supports a large change's direction, and not its size. The other quantities are unchecked. No measured shift was compared for Li. No measured shift was compared for Nb.", "limits": "There is no silicon channel, gate metal or fixed charge, and the layer was put at the interface by hand. The potentials have no explicit long-range electrostatics. PET-MAD's energies favour large dipoles more than r²SCAN's do, so it probably exaggerates differences between layers. The slab's free faces can set its gap. The melt's height is fixed by an assumed volume for each oxide, which the added thickness mostly repeats.", "note": "This is one small glass. Its step scatters from glass to glass by 0.6 to 1.2 V, depending on the layer, so only the mean of many is a prediction. A state's shares are as the DFT code divides it among the atoms, and another division would give other shares.", "zero_of_the_shifts": "The blank only adds HfO₂ to HfO₂, which should shift nothing, yet its vacuum step lies 0.26 ± 0.05 V from that of the stack with no layer, for an unknown cause. So the zero of these shifts is unsure by about that much, and those from the blank were mostly more negative than the measured ones.", "threshold_shift_of_all_cells_V": {"mean": -0.38, "standard_error": 0.066, "cells": 128, "mean_from_the_stack_with_no_layer": -0.116}, "r2SCAN": {"vacuum_step_hafnia_less_silica_eV": -1.132, "slab_gap_eV": 3.247, "highest_filled_state_shares": {"O": 0.95, "Si": 0.05, "Hf": 0.0, "Nb": 0.0, "Li": 0.0}, "lowest_empty_state_shares": {"O": 0.32, "Si": 0.01, "Hf": 0.02, "Nb": 0.65, "Li": 0.0}, "threshold_shift_V": -0.544, "largest_force_left_eV_per_angstrom": 0.116, "dopants": {"Li": {"effective_coordination_number": 3.54, "oxygen_bond_angstrom": 1.934, "share_of_its_oxygens_on_Si": 0.0, "share_of_its_oxygens_on_Hf": 0.86}, "Nb": {"effective_coordination_number": 4.26, "oxygen_bond_angstrom": 1.89, "share_of_its_oxygens_on_Si": 0.18, "share_of_its_oxygens_on_Hf": 0.5}}, "Si_O_Si_bridges": 46, "oxygens_on_one_Si": 4, "O_O_bonds": 0}, "structure_from_the_learned_potentials": {"cell_angstrom": [10.5, 10.5, 29.0], "elements": "O O O O Si O O Si Si Si O O Si O O O O Si Si O O O O O Si Si O Si O O O O O Si Si Si O Si Si Si Si O O O O O O Si O O O O O O O O O O Si Si Si O O Si O O Si O O O Si O O O Hf O O Hf O O O Hf O O Hf O Hf Hf O O O O Hf Hf Hf O O O Hf Hf O O O O O O O Hf Hf Hf Hf O O Hf Hf O O O O Hf O O Hf Hf O Hf O Hf O O O Hf O O O O O O Hf O O O O O O Nb O O O O O Nb O O Nb Nb O O Li Li O O Nb O O O Nb O", "tags": "010010111110011101101110100110101000000001110010011010100001000001101110212112121222212221121112211222222211111112221111121121121212121222221211111111111111111111111111", "positions_angstrom": [[6.782, 2.084, 7.262], [9.219, 8.394, 10.384], [2.41, 1.189, 8.06], [6.141, 0.869, 5.023], [0.344, 5.915, 12.025], [6.708, 7.78, 6.291], [4.551, 8.997, 9.967], [10.225, 0.69, 11.416], [9.888, 5.066, 9.492], [6.221, 8.681, 12.663], [9.871, 4.719, 12.538], [4.824, 8.987, 5.144], [7.979, 6.825, 6.709], [1.835, 2.323, 10.077], [4.604, 6.189, 9.685], [0.536, 5.779, 10.416], [10.348, 5.186, 7.944], [2.096, 0.602, 9.606], [8.239, 7.415, 9.568], [9.706, 1.882, 7.665], [1.153, 0.19, 10.911], [5.639, 4.007, 17.009], [8.516, 5.863, 9.898], [5.014, 4.557, 7.46], [5.055, 10.425, 10.549], [10.426, 5.354, 6.329], [1.465, 5.712, 5.877], [9.224, 3.434, 11.762], [2.127, 9.501, 9.06], [2.702, 5.34, 8.155], [9.515, 3.626, 10.159], [10.083, 3.88, 5.773], [9.98, 2.079, 12.221], [9.359, 0.531, 8.499], [7.016, 2.098, 5.65], [4.957, 0.007, 5.751], [5.346, 5.989, 5.201], [6.513, 0.741, 8.12], [1.21, 9.049, 7.783], [5.143, 7.518, 5.811], [9.977, 2.309, 6.119], [6.703, 7.755, 9.8], [9.722, 10.007, 12.42], [0.825, 8.802, 15.095], [9.336, 6.486, 5.834], [7.905, 10.429, 8.138], [3.694, 0.921, 10.535], [2.366, 6.455, 7.028], [0.948, 1.643, 5.784], [5.768, 10.113, 11.986], [6.041, 0.847, 9.665], [7.331, 5.355, 6.898], [10.265, 7.339, 12.519], [8.602, 1.874, 5.31], [4.174, 3.572, 9.682], [1.222, 7.476, 7.573], [6.362, 3.542, 5.25], [3.753, 7.246, 6.674], [2.174, 0.802, 6.464], [5.205, 7.537, 10.313], [5.979, 4.816, 6.179], [10.334, 9.829, 8.058], [5.356, 10.391, 7.348], [4.13, 4.898, 8.776], [1.809, 9.721, 6.436], [1.83, 5.67, 12.633], [3.274, 2.64, 10.637], [3.577, 0.885, 5.643], [9.317, 0.835, 10.074], [3.454, 3.232, 12.114], [9.286, 8.519, 12.005], [8.545, 7.534, 8.029], [7.658, 5.59, 22.151], [9.509, 4.246, 20.158], [2.407, 6.709, 22.447], [2.173, 9.504, 19.805], [0.547, 6.949, 18.346], [9.409, 1.457, 22.449], [7.064, 9.704, 18.759], [7.656, 8.116, 21.959], [6.099, 4.271, 20.014], [4.157, 4.125, 23.547], [4.148, 2.869, 21.964], [5.907, 8.082, 23.91], [2.406, 1.46, 22.449], [9.434, 6.895, 20.378], [5.909, 6.708, 22.442], [4.156, 9.374, 23.545], [2.41, 5.275, 23.977], [7.693, 1.821, 18.276], [2.692, 1.539, 16.328], [0.654, 8.115, 21.961], [7.807, 8.275, 19.797], [2.626, 0.579, 18.55], [4.161, 3.464, 19.958], [5.91, 5.273, 23.971], [0.655, 2.866, 21.966], [5.822, 7.262, 20.016], [5.959, 0.771, 18.482], [5.908, 1.458, 22.447], [9.408, 2.83, 23.919], [2.404, 8.082, 23.917], [5.907, 0.022, 23.974], [2.408, 0.024, 23.975], [4.156, 0.343, 22.155], [7.656, 2.866, 21.963], [4.155, 2.118, 18.445], [9.467, 5.638, 18.726], [7.786, 3.042, 19.858], [0.619, 2.926, 19.863], [3.915, 8.166, 19.699], [5.662, 6.763, 16.687], [2.303, 0.431, 13.783], [0.657, 9.371, 23.546], [7.658, 9.37, 23.544], [9.408, 0.02, 23.976], [2.378, 6.923, 20.324], [0.884, 1.741, 18.223], [7.902, 4.428, 18.18], [1.145, 2.963, 16.531], [2.219, 4.22, 19.853], [7.658, 0.341, 22.157], [2.296, 5.581, 18.238], [6.175, 5.593, 18.38], [9.406, 8.079, 23.913], [0.628, 8.252, 19.896], [4.209, 5.284, 18.885], [7.659, 4.124, 23.544], [5.969, 1.713, 20.316], [9.406, 5.273, 23.973], [0.398, 4.297, 17.935], [0.658, 4.122, 23.55], [2.389, 1.699, 20.338], [5.906, 2.833, 23.915], [1.686, 3.588, 14.583], [0.658, 0.339, 22.156], [0.659, 5.588, 22.157], [2.406, 2.833, 23.921], [9.409, 6.707, 22.444], [4.149, 8.118, 21.961], [9.424, 1.718, 20.348], [4.156, 5.592, 22.156], [2.91, 3.962, 16.979], [3.175, 7.491, 17.922], [6.491, 5.668, 14.109], [2.868, 4.394, 13.53], [4.388, 9.95, 18.81], [5.293, 7.508, 11.95], [0.132, 1.527, 15.516], [9.546, 9.357, 19.583], [4.892, 3.164, 14.424], [1.414, 0.186, 15.237], [1.677, 6.121, 16.227], [5.972, 8.549, 14.244], [2.066, 7.902, 16.221], [6.691, 3.836, 13.882], [3.921, 5.608, 14.422], [7.866, 6.899, 18.342], [7.499, 3.067, 16.895], [9.038, 0.505, 18.885], [7.638, 3.43, 12.232], [7.817, 3.337, 15.094], [4.457, 2.756, 16.344], [5.549, 1.268, 16.515], [1.975, 9.755, 17.081], [7.772, 8.312, 12.505], [5.193, 6.975, 14.982], [3.584, 8.048, 15.175]]}, "structure_after_r2SCAN": {"cell_angstrom": [10.5, 10.5, 29.0], "elements": "O O O O Si O O Si Si Si O O Si O O O O Si Si O O O O O Si Si O Si O O O O O Si Si Si O Si Si Si Si O O O O O O Si O O O O O O O O O O Si Si Si O O Si O O Si O O O Si O O O Hf O O Hf O O O Hf O O Hf O Hf Hf O O O O Hf Hf Hf O O O Hf Hf O O O O O O O Hf Hf Hf Hf O O Hf Hf O O O O Hf O O Hf Hf O Hf O Hf O O O Hf O O O O O O Hf O O O O O O Nb O O O O O Nb O O Nb Nb O O Li Li O O Nb O O O Nb O", "tags": "010010111110011101101110100110101000000001110010011010100001000001101110212112121222212221121112211222222211111112221111121121121212121222221211111111111111111111111111", "positions_angstrom": [[6.782, 2.084, 7.262], [9.275, 8.35, 10.376], [2.41, 1.189, 8.06], [6.141, 0.869, 5.023], [0.426, 5.847, 12.045], [6.708, 7.78, 6.291], [4.576, 8.964, 9.988], [10.252, 0.642, 11.414], [9.921, 5.036, 9.505], [6.281, 8.609, 12.681], [9.94, 4.662, 12.558], [4.824, 8.987, 5.144], [7.979, 6.825, 6.709], [1.883, 2.301, 10.105], [4.623, 6.18, 9.678], [0.59, 5.715, 10.43], [10.348, 5.186, 7.944], [2.137, 0.587, 9.609], [8.271, 7.388, 9.571], [9.706, 1.882, 7.665], [1.182, 0.164, 10.896], [5.792, 3.888, 17.136], [8.552, 5.84, 9.9], [5.014, 4.557, 7.46], [5.093, 10.383, 10.575], [10.426, 5.354, 6.329], [1.465, 5.712, 5.877], [9.275, 3.388, 11.782], [2.155, 9.492, 9.043], [2.702, 5.34, 8.155], [9.54, 3.598, 10.174], [10.083, 3.88, 5.773], [10.037, 2.03, 12.224], [9.359, 0.531, 8.499], [7.016, 2.098, 5.65], [4.957, 0.007, 5.751], [5.346, 5.989, 5.201], [6.513, 0.741, 8.12], [1.21, 9.049, 7.783], [5.143, 7.518, 5.811], [9.977, 2.309, 6.119], [6.739, 7.734, 9.814], [9.766, 9.949, 12.41], [1.013, 8.698, 15.239], [9.336, 6.486, 5.834], [7.905, 10.429, 8.138], [3.734, 0.89, 10.541], [2.366, 6.455, 7.028], [0.948, 1.643, 5.784], [5.821, 10.048, 12.001], [6.06, 0.816, 9.674], [7.331, 5.355, 6.898], [10.341, 7.284, 12.512], [8.602, 1.874, 5.31], [4.178, 3.575, 9.69], [1.222, 7.476, 7.573], [6.362, 3.542, 5.25], [3.753, 7.246, 6.674], [2.174, 0.802, 6.464], [5.244, 7.509, 10.329], [5.979, 4.816, 6.179], [10.334, 9.829, 8.058], [5.356, 10.391, 7.348], [4.13, 4.898, 8.776], [1.809, 9.721, 6.436], [1.899, 5.573, 12.68], [3.324, 2.614, 10.663], [3.577, 0.885, 5.643], [9.33, 0.809, 10.08], [3.551, 3.165, 12.15], [9.348, 8.456, 11.996], [8.545, 7.534, 8.029], [7.811, 5.461, 22.311], [9.668, 4.111, 20.302], [2.559, 6.58, 22.608], [2.318, 9.373, 19.95], [0.711, 6.827, 18.493], [9.561, 1.328, 22.609], [7.213, 9.596, 18.976], [7.809, 7.987, 22.119], [6.253, 4.141, 20.145], [4.309, 3.996, 23.708], [4.301, 2.74, 22.125], [6.06, 7.952, 24.071], [2.559, 1.331, 22.609], [9.593, 6.752, 20.532], [6.061, 6.578, 22.603], [4.309, 9.245, 23.706], [2.562, 5.146, 24.138], [7.835, 1.701, 18.419], [2.869, 1.439, 16.42], [0.806, 7.986, 22.122], [7.956, 8.129, 19.958], [2.788, 0.444, 18.72], [4.313, 3.329, 20.111], [6.063, 5.144, 24.131], [0.808, 2.737, 22.126], [5.972, 7.133, 20.168], [6.108, 0.65, 18.63], [6.061, 1.329, 22.608], [9.56, 2.701, 24.079], [2.557, 7.953, 24.077], [6.06, -0.107, 24.134], [2.561, -0.105, 24.135], [4.309, 0.214, 22.315], [7.809, 2.736, 22.123], [4.303, 1.998, 18.583], [9.625, 5.503, 18.868], [7.937, 2.916, 20.005], [0.775, 2.787, 20.016], [4.07, 8.039, 19.856], [5.833, 6.641, 16.782], [2.478, 0.305, 13.888], [0.81, 9.242, 23.706], [7.81, 9.241, 23.704], [9.561, -0.109, 24.136], [2.532, 6.799, 20.48], [1.088, 1.635, 18.357], [8.061, 4.295, 18.323], [1.317, 2.849, 16.657], [2.369, 4.088, 20.001], [7.81, 0.212, 22.317], [2.465, 5.448, 18.391], [6.326, 5.461, 18.501], [9.559, 7.95, 24.074], [0.777, 8.112, 20.061], [4.368, 5.152, 19.035], [7.812, 3.995, 23.704], [6.113, 1.583, 20.464], [9.559, 5.144, 24.133], [0.55, 4.172, 18.064], [0.81, 3.993, 23.71], [2.546, 1.569, 20.499], [6.059, 2.704, 24.076], [1.885, 3.517, 14.704], [0.81, 0.21, 22.316], [0.812, 5.459, 22.317], [2.559, 2.704, 24.081], [9.562, 6.578, 22.604], [4.301, 7.989, 22.121], [9.581, 1.581, 20.492], [4.309, 5.463, 22.316], [3.075, 3.833, 17.13], [3.35, 7.358, 18.078], [6.65, 5.595, 14.21], [2.99, 4.334, 13.586], [4.549, 9.824, 18.976], [5.345, 7.45, 11.962], [0.325, 1.414, 15.632], [9.697, 9.208, 19.741], [5.021, 3.094, 14.523], [1.627, 0.08, 15.366], [1.85, 5.999, 16.375], [6.07, 8.472, 14.27], [2.215, 7.782, 16.392], [6.803, 3.764, 13.963], [4.074, 5.55, 14.438], [8.02, 6.772, 18.495], [7.653, 2.945, 17.01], [9.138, 0.346, 19.059], [7.704, 3.367, 12.284], [7.928, 3.234, 15.166], [4.613, 2.638, 16.461], [5.695, 1.154, 16.651], [2.168, 9.651, 17.219], [7.831, 8.235, 12.494], [5.349, 6.893, 15.078], [3.747, 7.939, 15.353]]}, "run_times": ["melt and quench of 2 cells with the learned potential PET-MAD, 64 runs (168 atoms): 2,368 to 6,025 s each on 4 vCPUs (AMD EPYC, Intel Xeon).", "r²SCAN relaxation, 128 runs (168 atoms): 86 to 1,017 s each on 16 vCPUs (AMD EPYC, Intel Xeon).", "HSE06 single point, 4 runs (168 atoms): 381 to 480 s each on 16 vCPUs (AMD EPYC)."]}